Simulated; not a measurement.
{"formula": "Na2Sc3Cl8", "space_group": "Cm", "property": "band gap", "method": {"name": "HSE06, without phonons or spin–orbit coupling", "program": "dft", "known_error": "We have no test on such magnets, and in our tests on 44 magnetic insulators of 3d metals HSE06 missed the measured gap by 0.7 eV on average."}, "notes": ["Whether the gap is direct is judged in the zone of the magnetic cell, which is twice as large as the crystal's primitive cell and folds its bands.", "The remaining notes are on the crystal's structure and ground state.", "r²SCAN can choose the wrong magnetic order, or give one to a crystal that really has none."], "caution": "The crystal's structure or ground state is in some doubt; see the notes after the results.", "structure": {"cell": {"a": 13.959, "b": 7.29, "c": 6.325, "beta": 102.54}, "sites": [["Na", "2a", 0, 0, 0], ["Na", "2a", 0.4613, 0, 0.2814], ["Sc", "2a", 0.7232, 0, 0.0658], ["Sc", "4b", 0.2228, 0.2727, 0.6349], ["Cl", "2a", 0.1167, 0, 0.7161], ["Cl", "2a", 0.3219, 0, 0.5188], ["Cl", "2a", 0.5895, 0, 0.713], ["Cl", "2a", 0.8329, 0, 0.4804], ["Cl", "4b", 0.1172, 0.2657, 0.2333], ["Cl", "4b", 0.3457, 0.2566, 0.0003]], "relaxed_in": "r²SCAN", "starting_structure": "a calculated one from the Alexandria database"}, "values": {"band_gap_eV": 1.51, "gap_type": "indirect", "least_direct_gap_eV": 1.58, "sizes_of_the_largest_moments_within_atomic_spheres_μB": {"Sc": 0.59}}, "ground_state": {"method": "r²SCAN", "program": "dft", "energy_above_hull_meV_per_atom": 30, "band_gap_eV": 0.73, "magnetic_order": "antiferromagnetic"}, "notes_on_the_results": {"notes": ["The remaining notes are on the crystal's structure and ground state.", "The crystal's relaxation began in space group C2/m with 13 atoms in the primitive cell, and didn't keep that symmetry.", "Against the structure on which the magnetic orders were first compared, the lowest one's relaxation strains the crystal by up to 1.8% and shifts atoms by up to 0.32 Å."]}, "run_times": {"this_property": ["HSE06 single point with band energies (26 atoms, 15 k-points, bands at 6 k-points, spin-polarised): 58 s on 16 vCPUs (AMD EPYC)."]}}